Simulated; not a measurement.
{"material": "amorphous SiO₂/largely crystalline HfO₂ with an oxide layer of 50% Na and 50% Zr", "family": "dipole layers between amorphous silica and largely crystalline hafnia", "design": {"dopant": "Zr", "codopant": "Na", "share": 50}, "added_cations_1e14_per_cm2": {"Na": 3.63, "Zr": 3.63}, "method": "Learned potentials made this structure. NEP89 quenched the two films, and PET-MAD relaxed them, and then, with every mass set to 25 u, melted the middle of the stack at 5000 K, held it at 3200 K for 4.5 ps, cooled it to 1400 K in 9 ps and then to 100 K, and relaxed it. r²SCAN at 500 eV (PAW, Γ point, dipole correction) then relaxed it for up to 12 steps, towards 0.12 eV/Å. Atoms tagged 0 stayed where the potentials put them, and those tagged 2 moved as one body. The undoped stacks' and crystalline oxides' values were calculated beforehand in the DFT code, with the same PAW files. A threshold shift is the vacuum step of a blank, which is the same stack with a layer of HfO₂, less this stack's.", "check_against_measurements": "This method missed its check: for six elements, differences between mean shifts were 0.32 V off, where 0.25 was allowed and predicting no change gives 0.44. That supports a large change's direction, and not its size. The other quantities are unchecked. No measured shift was compared for Na. No measured shift was compared for Zr.", "limits": "There is no silicon channel, gate metal or fixed charge, and the layer was put at the interface by hand. The potentials have no explicit long-range electrostatics. PET-MAD's energies favour large dipoles more than r²SCAN's do, so it probably exaggerates differences between layers. The slab's free faces can set its gap. The melt's height is fixed by an assumed volume for each oxide, which the added thickness mostly repeats.", "note": "This is one small glass. Its step scatters from glass to glass by 0.6 to 1.2 V, depending on the layer, so only the mean of many is a prediction. A state's shares are as the DFT code divides it among the atoms, and another division would give other shares.", "zero_of_the_shifts": "The blank only adds HfO₂ to HfO₂, which should shift nothing, yet its vacuum step lies 0.26 ± 0.05 V from that of the stack with no layer, for an unknown cause. So the zero of these shifts is unsure by about that much, and those from the blank were mostly more negative than the measured ones.", "threshold_shift_of_all_cells_V": {"mean": -0.966, "standard_error": 0.083, "cells": 127, "mean_from_the_stack_with_no_layer": -0.701}, "r2SCAN": {"vacuum_step_hafnia_less_silica_eV": -0.785, "slab_gap_eV": 4.383, "highest_filled_state_shares": {"O": 0.92, "Si": 0.01, "Hf": 0.04, "Zr": 0.03, "Na": 0.0}, "lowest_empty_state_shares": {"O": 0.42, "Si": 0.0, "Hf": 0.52, "Zr": 0.04, "Na": 0.02}, "threshold_shift_V": -0.904, "largest_force_left_eV_per_angstrom": 0.371, "dopants": {"Na": {"effective_coordination_number": 4.17, "oxygen_bond_angstrom": 2.385, "share_of_its_oxygens_on_Si": 0.67, "share_of_its_oxygens_on_Hf": 0.27}, "Zr": {"effective_coordination_number": 5.01, "oxygen_bond_angstrom": 2.074, "share_of_its_oxygens_on_Si": 0.26, "share_of_its_oxygens_on_Hf": 0.68}}, "Si_O_Si_bridges": 45, "oxygens_on_one_Si": 6, "O_O_bonds": 0}, "structure_from_the_learned_potentials": {"cell_angstrom": [10.5, 10.5, 29.0], "elements": "O O O O O O O O O Si O O Si Si O Si Si Si O O O O O O O Si O O O O O Si O O O O O O O O O O Si Si Si O Si O O O Si O O O Si Si O O Si Si Si O Si O Si Si O O Si O Si Si O Hf O O O O O O O Hf Hf O O O Hf Hf O Hf O O O Hf Hf O Hf O O O Hf O O O O O O Hf O O O O Hf O O Hf O Hf Hf O O O O Hf O Hf O O O O O Hf O Hf Hf O Hf Hf O Hf O Hf O O Zr Na Zr O O Zr Na O O Na O O O Na O O O Zr", "tags": "100100010010101110101101110110001101111000110010000000101110111110110000222121121221112121122211111112121211212221111122122112111222221221222122111111111111111111", "positions_angstrom": [[4.537, 2.68, 8.699], [7.977, 2.748, 7.048], [0.426, 9.484, 7.63], [0.344, 10.004, 12.327], [2.584, 2.646, 5.92], [4.185, 0.449, 6.381], [9.515, 9.741, 5.443], [1.583, 5.605, 10.038], [2.039, 4.202, 7.947], [7.746, 1.691, 8.243], [1.09, 1.968, 12.671], [6.371, 1.012, 7.786], [3.27, 1.741, 9.264], [0.568, 9.525, 6.004], [3.869, 8.593, 13.057], [4.753, 5.549, 10.478], [1.577, 5.616, 11.668], [9.56, 9.828, 8.418], [5.999, 9.498, 10.811], [1.297, 8.131, 5.506], [8.694, 6.157, 10.213], [4.063, 0.497, 9.955], [8.597, 4.931, 5.806], [9.505, 7.785, 12.038], [7.113, 2.311, 9.667], [2.465, 2.669, 12.115], [0.085, 3.268, 6.418], [7.994, 5.671, 12.643], [6.059, 6.39, 10.947], [8.351, 9.051, 7.662], [9.152, 0.88, 8.248], [5.559, 10.349, 7.039], [3.73, 2.076, 12.898], [10.477, 5.296, 12.038], [2.138, 6.81, 7.682], [2.494, 2.466, 10.471], [9.693, 9.464, 9.98], [5.873, 0.057, 13.217], [3.67, 6.159, 11.511], [9.245, 4.48, 8.39], [2.243, 1.184, 8.073], [7.773, 6.522, 7.757], [9.207, 6.245, 11.738], [3.24, 7.769, 11.876], [9.147, 3.828, 6.882], [1.614, 5.299, 5.623], [5.83, 3.35, 9.449], [8.038, 7.598, 5.421], [1.598, 0.23, 5.671], [6.657, 4.666, 9.017], [1.607, 3.85, 6.428], [4.051, 5.562, 8.94], [10.165, 6.702, 6.786], [6.602, 9.758, 5.9], [6.644, 9.454, 12.33], [1.216, 6.734, 6.347], [2.191, 0.133, 14.286], [6.692, 7.948, 12.929], [4.704, 9.497, 9.833], [2.69, 1.112, 6.503], [6.488, 6.352, 12.574], [1.714, 7.191, 12.171], [9.574, 9.33, 11.603], [3.583, 8.453, 10.385], [0.867, 0.538, 13.484], [8.066, 5.465, 8.938], [5.12, 3.944, 10.808], [8.178, 10.011, 12.102], [8.619, 6.443, 6.385], [5.19, 9.317, 8.271], [2.451, 5.576, 8.695], [8.099, 9.102, 6.05], [5.51, 3.968, 21.762], [4.04, 7.468, 23.149], [2.745, 2.221, 23.524], [8.146, 2.616, 15.255], [5.187, 9.218, 23.575], [6.688, 0.509, 17.77], [9.42, 2.279, 19.767], [8.04, 3.97, 21.572], [9.536, 7.272, 17.914], [6.627, 5.718, 22.053], [1.376, 2.221, 22.049], [9.383, 5.643, 19.786], [6.865, 5.779, 19.689], [1.339, 0.471, 18.026], [1.377, 9.22, 22.047], [0.312, 5.678, 18.403], [10.438, 2.218, 23.576], [3.034, 3.941, 19.405], [1.652, 9.179, 19.889], [2.746, 9.223, 23.522], [2.744, 5.724, 23.523], [4.04, 0.468, 23.152], [8.157, 3.908, 19.482], [9.18, 5.958, 15.537], [5.246, 2.11, 17.611], [4.469, 7.339, 17.769], [4.851, 1.816, 15.652], [9.384, 9.354, 19.409], [2.931, 0.429, 19.42], [2.79, 7.47, 21.565], [4.083, 0.44, 17.759], [5.185, 5.717, 23.575], [9.479, 4.04, 17.738], [7.995, 5.721, 23.529], [9.26, 1.012, 17.613], [5.352, 9.277, 17.759], [0.26, 3.971, 21.763], [6.906, 9.266, 19.927], [0.261, 7.47, 21.762], [10.439, 9.22, 23.575], [9.291, 7.47, 23.155], [4.779, 9.374, 15.83], [1.625, 2.205, 19.921], [8.442, 7.751, 16.164], [1.563, 7.393, 17.979], [0.384, 9.115, 18.109], [4.039, 3.967, 23.153], [8.04, 0.47, 21.57], [7.647, 9.377, 15.276], [7.996, 2.222, 23.53], [8.042, 7.469, 21.571], [0.295, 2.245, 18.353], [1.613, 5.704, 19.932], [6.628, 2.22, 22.055], [4.111, 2.222, 19.427], [6.898, 2.216, 19.939], [5.532, 5.602, 13.557], [2.79, 0.47, 21.566], [5.512, 0.47, 21.763], [9.293, 0.468, 23.153], [0.262, 0.47, 21.759], [1.375, 5.721, 22.049], [3.068, 7.439, 19.415], [5.187, 2.219, 23.579], [6.628, 9.219, 22.052], [8.022, 0.546, 19.384], [5.514, 7.469, 21.762], [9.29, 3.969, 23.156], [7.996, 9.222, 23.528], [8.175, 7.594, 19.472], [2.788, 3.97, 21.568], [10.437, 5.72, 23.577], [8.647, 0.525, 15.725], [4.57, 3.748, 14.275], [8.085, 4.385, 16.16], [4.309, 4.042, 17.649], [4.144, 9.185, 19.478], [4.226, 0.207, 14.465], [5.536, 1.618, 11.685], [6.886, 3.72, 17.823], [7.116, 8.002, 17.728], [9.67, 3.176, 13.307], [9.906, 9.221, 16.335], [2.234, 4.276, 12.367], [1.484, 3.946, 18.006], [4.87, 7.367, 14.819], [4.111, 5.663, 19.656], [10.108, 0.886, 14.442], [6.643, 5.846, 16.297], [5.551, 5.617, 18.035]]}, "structure_after_r2SCAN": {"cell_angstrom": [10.5, 10.5, 29.0], "elements": "O O O O O O O O O Si O O Si Si O Si Si Si O O O O O O O Si O O O O O Si O O O O O O O O O O Si Si Si O Si O O O Si O O O Si Si O O Si Si Si O Si O Si Si O O Si O Si Si O Hf O O O O O O O Hf Hf O O O Hf Hf O Hf O O O Hf Hf O Hf O O O Hf O O O O O O Hf O O O O Hf O O Hf O Hf Hf O O O O Hf O Hf O O O O O Hf O Hf Hf O Hf Hf O Hf O Hf O O Zr Na Zr O O Zr Na O O Na O O O Na O O O Zr", "tags": "100100010010101110101101110110001101111000110010000000101110111110110000222121121221112121122211111112121211212221111122122112111222221221222122111111111111111111", "positions_angstrom": [[4.568, 2.684, 8.72], [7.977, 2.748, 7.048], [0.426, 9.484, 7.63], [0.094, 10.2, 12.269], [2.584, 2.646, 5.92], [4.185, 0.449, 6.381], [9.515, 9.741, 5.443], [1.52, 5.621, 9.992], [2.039, 4.202, 7.947], [7.746, 1.691, 8.243], [0.869, 2.183, 12.361], [6.371, 1.012, 7.786], [3.279, 1.763, 9.242], [0.568, 9.525, 6.004], [3.754, 8.721, 12.824], [4.739, 5.568, 10.468], [1.45, 5.722, 11.599], [9.56, 9.828, 8.418], [5.858, 9.326, 10.795], [1.297, 8.131, 5.506], [8.693, 6.249, 10.163], [3.958, 0.478, 9.938], [8.597, 4.931, 5.806], [9.381, 7.899, 12.071], [7.156, 2.322, 9.668], [2.299, 2.832, 11.938], [0.085, 3.268, 6.418], [7.926, 5.752, 12.554], [6.021, 6.432, 10.958], [8.351, 9.051, 7.662], [9.152, 0.88, 8.248], [5.559, 10.349, 7.039], [3.521, 2.308, 12.784], [10.385, 5.415, 12.017], [2.138, 6.81, 7.682], [2.453, 2.622, 10.329], [9.601, 9.457, 9.975], [5.562, 0.37, 12.895], [3.663, 6.217, 11.496], [9.245, 4.48, 8.39], [2.243, 1.184, 8.073], [7.773, 6.522, 7.757], [9.132, 6.376, 11.694], [3.152, 7.831, 11.692], [9.147, 3.828, 6.882], [1.614, 5.299, 5.623], [5.854, 3.327, 9.502], [8.038, 7.598, 5.421], [1.598, 0.23, 5.671], [6.657, 4.666, 9.017], [1.607, 3.85, 6.428], [4.051, 5.562, 8.94], [10.165, 6.702, 6.786], [6.602, 9.758, 5.9], [6.381, 9.581, 12.335], [1.216, 6.734, 6.347], [1.888, 0.463, 14.11], [6.492, 7.998, 13.021], [4.611, 9.496, 9.79], [2.69, 1.112, 6.503], [6.414, 6.411, 12.567], [1.629, 7.288, 12.024], [9.368, 9.438, 11.582], [3.437, 8.425, 10.177], [0.578, 0.854, 13.302], [8.066, 5.465, 8.938], [5.138, 3.98, 10.838], [7.949, 10.058, 12.062], [8.619, 6.443, 6.385], [5.19, 9.317, 8.271], [2.451, 5.576, 8.695], [8.099, 9.102, 6.05], [4.618, 4.457, 21.142], [3.148, 7.958, 22.53], [1.853, 2.711, 22.905], [7.61, 3.027, 14.59], [4.295, 9.707, 22.955], [5.981, 0.967, 17.309], [8.573, 2.747, 19.158], [7.148, 4.459, 20.952], [8.786, 7.811, 17.343], [5.735, 6.207, 21.433], [0.484, 2.71, 21.43], [8.546, 6.129, 19.113], [6.03, 6.249, 19.134], [0.575, 0.966, 17.415], [0.485, 9.709, 21.428], [-0.529, 6.145, 17.704], [9.546, 2.707, 22.956], [2.167, 4.43, 18.794], [0.787, 9.653, 19.278], [1.854, 9.712, 22.902], [1.852, 6.213, 22.904], [3.148, 0.957, 22.532], [7.364, 4.398, 18.849], [8.5, 6.336, 15.167], [4.618, 2.589, 17.327], [3.725, 7.831, 17.283], [4.52, 2.3, 15.308], [8.573, 9.836, 18.85], [2.103, 0.917, 18.828], [1.898, 7.959, 20.945], [3.4, 0.932, 17.288], [4.293, 6.207, 22.955], [8.682, 4.457, 17.144], [7.103, 6.21, 22.909], [8.537, 1.398, 17.05], [4.667, 9.766, 17.45], [-0.632, 4.46, 21.143], [6.036, 9.732, 19.323], [-0.631, 7.96, 21.142], [9.547, 9.709, 22.955], [8.399, 7.959, 22.535], [4.384, 9.792, 15.496], [0.749, 2.723, 19.309], [7.643, 8.19, 15.603], [0.789, 7.883, 17.33], [-0.401, 9.6, 17.513], [3.147, 4.456, 22.533], [7.148, 0.959, 20.951], [7.014, 9.88, 14.706], [7.104, 2.711, 22.91], [7.15, 7.958, 20.951], [-0.514, 2.741, 17.732], [0.732, 6.172, 19.276], [5.736, 2.709, 21.435], [3.244, 2.725, 18.948], [6.001, 2.738, 19.252], [5.695, 5.406, 13.586], [1.898, 0.959, 20.946], [4.62, 0.959, 21.143], [8.401, 0.958, 22.534], [-0.63, 0.959, 21.139], [0.483, 6.21, 21.429], [2.219, 7.917, 18.817], [4.295, 2.708, 22.96], [5.736, 9.708, 21.432], [7.294, 1.017, 18.819], [4.622, 7.958, 21.142], [8.398, 4.458, 22.537], [7.104, 9.711, 22.908], [7.419, 8.078, 18.884], [1.896, 4.459, 20.949], [9.545, 6.209, 22.958], [8.109, 0.941, 15.138], [3.758, 4.183, 14.194], [7.175, 4.891, 15.398], [3.535, 4.49, 17.097], [3.268, 9.661, 19.01], [3.929, 0.66, 14.19], [5.942, 2.68, 12.682], [6.123, 4.261, 17.159], [6.436, 8.59, 17.183], [9.577, 3.542, 13.258], [9.225, 9.64, 15.694], [2.135, 4.428, 12.33], [0.697, 4.42, 17.318], [4.297, 7.744, 14.715], [3.26, 6.129, 19.093], [9.802, 1.386, 14.148], [5.933, 6.524, 15.874], [4.734, 6.082, 17.541]]}, "run_times": ["melt and quench of 2 cells with the learned potential PET-MAD, 64 runs (162 atoms): 2,088 to 6,656 s each on 4 vCPUs (AMD EPYC, Intel Xeon).", "r²SCAN relaxation, 127 runs (162 atoms): 109 to 982 s each on 16 vCPUs (AMD EPYC, Intel Xeon).", "HSE06 single point, 4 runs (162 atoms): 477 to 1,001 s each on 16 vCPUs (AMD EPYC, Intel Xeon)."]}